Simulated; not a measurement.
{"what": "The passage of one W atom through monolayer h-BN with a four-atom hole (one N and its three neighbours) whose 6 rim atoms are replaced by O.", "series": ["Metals through monolayer h-BN with a four-atom hole (one N and its three neighbours) whose 6 rim atoms are replaced by O (the metal changes)", "W through openings in monolayer h-BN (the opening changes)"], "method": "Plane-wave PAW DFT in our DFT code, with a smooth cutoff about 540 eV, Gaussian smearing of 0.01 eV, a dipole correction and a search for lower electronic states at each minimum and top. Structures, and every value that names no other method, are from r²SCAN+rVV10 on Γ alone, at its own lattice constant. The values of HSE06+rVV10, rev-vdW-DF2, RPBE are single points at those structures, and not their own minima or saddles. HSE06's rVV10 has our DFT code's own fitted damping. RPBE has no dispersion. The periodic cell is neutral, with one guest, and the sheet free-standing, with no substrate, metal film or field. Energies are static, with no zero-point or thermal terms, and with collinear spin and no spin–orbit coupling.", "search": "The learned potential PET-MAD-S 1.6 proposed the structures: it dropped the atom on up to ten spots of each face (or of one, where they're alike) and put it at 16 random places in the sheet, all within 3.1 Å of the defect's middle. The minima and tops given here were then relaxed in r²SCAN+rVV10, with every atom free and the cell fixed, the tops by a climbing elastic band. The atom was also dropped into the widest channel in r²SCAN+rVV10 itself. The path is the lowest over all those hops, which may be joined through copies by symmetry. Hops that looked far lower than the highest weren't climbed. No path was tried on which the atom stays behind in place of one of the sheet's, so a lower route may exist.", "lab_check": "The barriers are unchecked, as we found no measured one for a metal's passage through a known opening. Against related measurements, mostly on supported sheets or bulk crystals, r²SCAN+rVV10 missed two of our marks. Taking a top under the free atom's energy plus 0.3 eV as passable, it gave 4 of 5 reported outcomes (3 of them inferred with DFT's help), but not the only one that was blocked, Au at bilayer silica. For K on graphene it gave a binding 46% (0.46 eV) stronger, and a height just over 7% lower, than those on graphite, against marks of 25% and 7%. It met our marks on 6 bond lengths in graphene's holes (1.2% off on average; 4 are EXAFS fits of N-doped carbon powders) and on adatoms' sites and magnetism (5 of 6 right, but not Co's site).", "known_errors": "The search can miss a lower path or minimum. A second one, with other random starts and twice the effort, moved 5 of 58 random cases' barriers by over 0.1 eV: one down by 0.4 eV (53%), and four up by 8 to 14%. Another learned potential led DFT to a barrier over 0.1 eV lower in 2 of 27 (by 4 to 5%), and to such a deeper minimum in 1 of 28 (by 7% of its binding). Cells about twice as large moved 10 barriers by 0.05 eV on average (1.5% of their mean, but 45% of the smallest), and their binding energies by up to 7%, though the cases that depend most on the k-mesh weren't among them. In 4 cases VASP, on the same structures, differed by up to 0.02 eV in the barrier (at most 8%) and up to 0.13 eV in the binding energy (29% of that one).", "definitions": "A minimum counts if the guest has pulled none of the sheet's atoms from its place and lies within 3.9 Å of the defect's axis, or else only where no other was found. A landing is the lowest such one that an atom dropped from that side relaxed into, which can lie within the sheet, or at which the proposed paths stopped at over 0.5 Å from the middle on that side, if the way from there has the same top. A barrier is the path's top over that landing, so it leaves out the energy to get away again afterwards. The binding energy is the free atom's and the empty sheet's, less that of the deepest minimum that counts, which needn't lie on the path. A height is over the sheet's middle plane, as that lies about the atom. The solid metal is bcc W.", "empty_sheet": {"cell": "B33O6N29", "unstrained_lattice_constant_A": 2.499, "faces_are_alike": true, "widest_straight_channel_radius_to_the_nuclei_A": 2.56, "buckling_A": 0.01, "cell_moment_muB": {"r²SCAN+rVV10": 0.0, "HSE06+rVV10": 0.0, "rev-vdW-DF2": 0.0, "RPBE": 0.0}, "highest_filled_and_lowest_empty_level_from_the_upper_vacuum_eV": {"r²SCAN+rVV10": [-6.24, -0.85], "HSE06+rVV10": [-6.8, -1.04]}, "about": "This is the lowest form that was found from starts near the plain cut. One whose atoms have hopped to other sites could be lower.", "largest_move_as_the_opening_relaxed_A": 0.1}, "free_atom_moment_muB": {"r²SCAN+rVV10": 6.0, "HSE06+rVV10": 6.0, "rev-vdW-DF2": 6.0, "RPBE": 6.0}, "outcome": "In r²SCAN+rVV10 the cell's moment is 6 μB at the upper landing and 4 at the top, so the barrier assumes that the spin changes freely on the way.", "energies": {"barrier_from_above_eV": {"r²SCAN+rVV10": 1.46, "HSE06+rVV10": 1.31, "rev-vdW-DF2": 1.08, "RPBE": 1.67}, "binding_energy_eV": {"r²SCAN+rVV10": 0.45, "HSE06+rVV10": 0.35, "rev-vdW-DF2": 0.38, "RPBE": -0.18}, "top_over_the_free_atom_eV": {"r²SCAN+rVV10": 1.02, "HSE06+rVV10": 0.97, "rev-vdW-DF2": 0.7, "RPBE": 1.85}, "deepest_minimum_over_the_solid_metal_eV": {"r²SCAN+rVV10": 7.91}, "top_over_the_solid_metal_eV": {"r²SCAN+rVV10": 9.38}, "deepest_minimum_over_an_adatom_on_the_perfect_sheet_eV": {"r²SCAN+rVV10": -0.1, "HSE06+rVV10": -0.02, "rev-vdW-DF2": -0.04, "RPBE": 0.07}, "top_over_an_adatom_on_the_perfect_sheet_eV": {"r²SCAN+rVV10": 1.36, "HSE06+rVV10": 1.29, "rev-vdW-DF2": 1.05, "RPBE": 1.74}}, "agreement": {"barrier_from_above": "The 4 functionals span 0.59 eV (40% of r²SCAN+rVV10's value), and agree on the sign.", "binding_energy": "The 4 functionals span 0.63 eV (140% of r²SCAN+rVV10's value), and differ in sign.", "top_over_the_free_atom": "The 4 functionals span 1.15 eV (113% of r²SCAN+rVV10's value), and agree on the sign."}, "rates": {"about": "log₁₀ of the passages a second of an atom at the upper landing, by Arrhenius's law with an assumed, and not calculated, attempt frequency of 10¹³ per second. It leaves out getting away on the far side, and the atom's leaving by easier ways.", "at_100_C": {"r²SCAN+rVV10": -6.7, "HSE06+rVV10": -4.7, "rev-vdW-DF2": -1.6, "RPBE": -9.6, "spread_in_decades": 8.0}, "at_400_C": {"r²SCAN+rVV10": 2.1, "HSE06+rVV10": 3.2, "rev-vdW-DF2": 4.9, "RPBE": 0.5, "spread_in_decades": 4.4}}, "landing_from_above": {"height_A": 1.79, "nearest_neighbours_A": {"O": [3.13, 3.13, 3.13, 3.13, 3.13, 3.13], "B": [3.43, 3.44, 3.44]}, "guest_hirshfeld_moment_muB": 5.6, "guest_bader_charge_e": 0.08, "largest_move_of_a_sheet_atom_A": 0.04, "cell_moment_muB": {"r²SCAN+rVV10": 6.0, "HSE06+rVV10": 6.0, "rev-vdW-DF2": 6.0, "RPBE": 6.0}, "highest_filled_and_lowest_empty_level_from_the_upper_vacuum_eV": {"r²SCAN+rVV10": [-3.33, -1.43], "HSE06+rVV10": [-3.84, -1.65]}}, "top_of_the_path": {"height_A": -0.0, "nearest_neighbours_A": {"O": [2.57, 2.57, 2.57, 2.57, 2.57, 2.57], "B": [2.96, 2.96, 2.96]}, "guest_hirshfeld_moment_muB": 3.69, "guest_bader_charge_e": 0.28, "largest_move_of_a_sheet_atom_A": 0.04, "cell_moment_muB": {"r²SCAN+rVV10": 4.0, "HSE06+rVV10": 4.0, "rev-vdW-DF2": 4.0, "RPBE": 4.0}, "highest_filled_and_lowest_empty_level_from_the_upper_vacuum_eV": {"r²SCAN+rVV10": [-1.93, -1.21], "HSE06+rVV10": [-2.07, -1.38]}, "energy_of_bending_the_sheet_alone_eV": 0.07}, "path": {"about": "From above to below, in r²SCAN+rVV10. Energies count from the landing from above, and the images' include the smearing's entropy.", "steps": [{"minimum_eV": 0.0, "height_A": 1.79, "nearest_neighbours_A": {"O": [3.13, 3.13, 3.13, 3.13, 3.13, 3.13], "B": [3.43, 3.44, 3.44]}}, {"hop": "climbed", "top_eV": 1.46, "images_height_A": [1.79, 1.5, 0.69, -0.0, -0.7, -1.41, -1.79], "images_eV": [0.0, 0.03, 0.8, 1.46, 0.79, 0.06, 0.0], "images_cell_moment_muB": [6.0, 6.0, 6.0, 4.0, 6.0, 6.0, 6.0]}, {"minimum_eV": 0.0, "height_A": -1.79, "nearest_neighbours_A": {"O": [3.13, 3.13, 3.13, 3.13, 3.13, 3.13], "B": [3.43, 3.44, 3.44]}}], "crosses_this_far_from_the_axis_A": 0.0}, "structures": {"about": "Cartesian positions in Å, from r²SCAN+rVV10, of the guest and of 24 of the sheet's atoms about its way.", "cell": [[14.996, 0.0, 0.0], [-7.498, 12.987, 0.0], [0.0, 0.0, 14.0]], "empty": ["B -2.44 2.88 0.00", "O -1.20 2.26 0.00", "N -2.49 4.33 0.00", "B 1.28 -3.55 0.00", "O 1.35 -2.17 0.00", "O 2.56 -0.09 0.00", "B 0.00 2.93 0.00", "O 1.20 2.26 0.00", "N 0.00 4.36 0.00", "B 2.53 -1.46 0.00", "N 3.78 -2.18 0.00", "B 3.71 0.67 0.00", "N 4.99 -0.01 0.00", "B 2.44 2.88 0.00", "N 3.68 2.13 0.00", "N 2.49 4.33 0.00", "N -3.78 -2.18 0.00", "B -3.71 0.67 0.00", "O -2.56 -0.09 0.00", "N -3.68 2.13 0.00", "B -1.28 -3.55 0.00", "N 0.00 -4.25 0.00", "B -2.53 -1.46 0.00", "O -1.35 -2.17 0.00"], "landing_from_above": ["W 0.00 0.01 1.77", "B -2.44 2.88 -0.02", "O -1.20 2.26 -0.04", "N -2.49 4.33 0.00", "B 1.28 -3.55 -0.01", "O 1.35 -2.17 -0.04", "O 2.55 -0.09 -0.04", "B 0.00 2.93 -0.02", "O 1.20 2.26 -0.04", "N 0.00 4.36 0.00", "B 2.54 -1.47 -0.02", "N 3.78 -2.18 0.00", "B 3.72 0.67 -0.02", "N 4.99 -0.01 0.00", "B 2.44 2.88 -0.02", "N 3.68 2.13 -0.02", "N 2.49 4.33 0.00", "N -3.78 -2.18 0.00", "B -3.72 0.67 -0.02", "O -2.55 -0.09 -0.04", "N -3.68 2.13 -0.02", "B -1.28 -3.55 -0.01", "N 0.00 -4.25 -0.01", "B -2.54 -1.47 -0.02", "O -1.35 -2.17 -0.04"], "top_of_the_path": ["W 0.00 0.00 0.00", "B -2.45 2.89 0.00", "O -1.20 2.28 0.00", "N -2.49 4.33 0.00", "B 1.28 -3.56 0.00", "O 1.37 -2.17 0.00", "O 2.57 -0.10 0.00", "B 0.00 2.96 0.00", "O 1.20 2.28 0.00", "N 0.00 4.38 0.00", "B 2.57 -1.48 0.00", "N 3.79 -2.19 0.00", "B 3.73 0.67 0.00", "N 5.00 -0.01 0.00", "B 2.45 2.89 0.00", "N 3.69 2.13 0.00", "N 2.49 4.33 0.00", "N -3.79 -2.19 0.00", "B -3.73 0.67 0.00", "O -2.57 -0.10 0.00", "N -3.69 2.13 0.00", "B -1.28 -3.56 0.00", "N 0.00 -4.26 0.00", "B -2.57 -1.48 0.00", "O -1.37 -2.17 0.00"]}, "run_times": ["relaxation with r²SCAN+rVV10 in our DFT code (2 atoms): 4 s on 8 vCPUs (AMD EPYC).", "starting structures, relaxed by the learned potential PET-MAD-S 1.6 (68 atoms): 58 s on 4 vCPUs (AMD EPYC).", "r²SCAN+rVV10 relaxations in our DFT code, with searches for lower electronic states, 10 runs (68 to 69 atoms): 30 to 429 s each on 16 vCPUs (AMD EPYC, Intel Xeon).", "a search for resting places and paths, by the learned potential PET-MAD-S 1.6 (69 atoms): 188 s on 8 vCPUs (AMD EPYC).", "r²SCAN+rVV10 climbing elastic band in our DFT code, with a search for lower electronic states at its top (69 atoms): 844 s on 16 vCPUs (AMD EPYC).", "single points in our DFT code, with searches for lower electronic states, by r²SCAN+rVV10, rev-vdW-DF2, RPBE, 4 runs (1 to 69 atoms): 61 to 165 s each on 16 vCPUs (AMD EPYC).", "HSE06+rVV10 single point in our DFT code, started from r²SCAN+rVV10's, with searches for lower electronic states, 3 runs (1 to 69 atoms): 14 to 36 s each on one H200.", "single points in our DFT code, with searches for lower electronic states, by r²SCAN+rVV10 (68 atoms): 31 s on 16 vCPUs (AMD EPYC).", "HSE06+rVV10 single point in our DFT code, started from r²SCAN+rVV10's, with searches for lower electronic states (68 atoms): 20 s on one H100.", "r²SCAN+rVV10 relaxation of the solid metal in our DFT code (1 atoms): 14 s on 8 vCPUs (AMD EPYC)."]}